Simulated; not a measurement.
{"material": "amorphous Al₃₉Hf₃₂Zr₂₉ oxide", "family": "amorphous high-κ oxides", "design": {"base": "Hf", "second": "Zr", "second_percent": 29, "third": "Al", "third_percent": 39, "fourth": null, "fourth_percent": 0, "nitrogen": 0}, "nominal_atomic_percent": {"Al": 13.9, "Hf": 11.41, "O": 64.35, "Zr": 10.34}, "method": "One cell of this glass, which learned potentials quenched from the melt and DFT then relaxed. One cell's values scatter about the glass's. Springs kept the hot anions from pairing. So fast a quench leaves more disorder than a real glass has, and the composition may really crystallise or unmix. VASP then calculated the cells in r²SCAN+rVV10 at one k-point, without spin. A cell counts as relaxed if no force is over 0.15 eV/Å. A learned potential proposes how the ions follow a strain or a field, and directions in which it slides are pinned. That can leave one cell's modulus a fifth too high. The moduli are Voigt's averages, an upper bound. Neighbours are counted within 1.32 times the cation's usual distance to its three nearest anions, and their means are over the cations. The mean bond length averages each kind of bond's median. The formation energy is from the elements' crystals and molecules, whose runs had their own cutoff and k-meshes, with no correction. The electrons' responses are plain r²SCAN's. The spectrum is of independent electrons on a finer mesh, with the empty bands raised by HSE06's shift. Tauc's line is fitted where α is 30,000 to 200,000 per cm, and no gap is given where it ends well below the cells' lowest transitions. The index is at 633 nm, from ε∞ in a finite field, with that spectrum's dispersion.", "check_against_measurements": {"summary": "Against measurements on dense films and bulk glasses of oxides and oxynitrides, this method's mean error, and its root-mean-square error in a change, were: density 1% low and 5% (45 cases); Young's modulus 18% low and 21% (29 cases); index 1% high and 3% (34 cases); dielectric constant κ 3% low and 37% (76 cases); Tauc gap 13% low and 23% (31 cases, and 1 with no value). Over amorphous materials of all sorts, they were 1% high and 2% for 50 bond lengths, and 1% high and 13% for 53 coordination numbers. No formation energy or thermal conductivity was compared.", "properties": {"density": {"bar": "met", "least_change_taken_as_resolved": "12%"}, "Young's modulus": {"bar": "missed, with an error in a change of 21% (23% among films), against a bar of 11% and 64% for predicting no change", "least_change_taken_as_resolved": "26%"}, "refractive index": {"bar": "missed, with an error in a change of 4.1% among films, against a bar of 3.5% and 19% for predicting no change", "least_change_taken_as_resolved": "7%"}, "dielectric constant κ": {"bar": "missed, with an error in a change of 37% (45% among films), against a bar of 15% and 90% for predicting no change", "least_change_taken_as_resolved": "57%"}, "Tauc gap": {"bar": "missed, with an error in a change of 23%, against a bar of 9% and 39% for predicting no change", "least_change_taken_as_resolved": "26%"}, "mean bond length": {"bar": "missed, with an error in a change of 2.7% among films, against a bar of 2% and 22% for predicting no change", "least_change_taken_as_resolved": "4%"}, "mean coordination number": {"bar": "missed, with an error in a change of 13% (15% among films), against a bar of 10% and 69% for predicting no change", "least_change_taken_as_resolved": "17%"}}}, "atoms_in_the_cell": {"Al": 14, "Hf": 12, "O": 65, "Zr": 10}, "density_g_per_cm3": 5.882, "youngs_modulus_gpa": 126.717, "mean_coordination": 5.667, "mean_bond_length_angstrom": 2.012, "formation_energy_ev_per_atom": -3.499, "bulk_modulus_gpa": 114.747, "shear_modulus_gpa": 48.147, "failures": [], "structure_from_the_learned_potential": {"cubic_cell_side_angstrom": 10.837, "positions_angstrom": {"Al": [[4.424, 5.2, 10.559], [5.472, 2.826, 6.064], [7.179, 0.924, 7.249], [9.859, 4.472, 8.97], [6.062, 0.151, 4.428], [6.812, 5.092, 1.708], [5.847, 10.694, 1.752], [6.841, 2.845, 3.142], [7.379, 8.757, 6.222], [10.749, 8.331, 3.61], [8.159, 9.177, 3.295], [6.924, 1.77, 10.545], [2.028, 1.704, 0.797], [5.995, 10.023, 8.922]], "Hf": [[0.439, 3.263, 3.836], [1.441, 4.547, 0.641], [8.732, 10.181, 10.556], [7.647, 7.027, 10.245], [3.154, 9.472, 2.545], [0.203, 0.198, 2.427], [8.726, 3.336, 6.074], [6.779, 4.345, 8.658], [3.536, 2.056, 9.052], [10.587, 1.396, 7.49], [3.708, 4.047, 3.086], [9.499, 2.807, 0.987]], "O": [[4.526, 9.689, 0.878], [5.649, 1.245, 0.694], [10.716, 7.264, 2.075], [10.727, 5.302, 7.708], [8.97, 7.598, 3.954], [1.041, 6.157, 10.242], [9.725, 9.88, 3.497], [6.919, 3.449, 4.844], [9.729, 4.712, 4.58], [8.729, 1.23, 6.437], [10.735, 2.848, 5.89], [10.544, 3.857, 10.427], [4.218, 2.995, 4.739], [7.159, 5.865, 3.313], [5.442, 4.876, 6.854], [4.975, 3.726, 9.592], [1.705, 2.05, 7.853], [8.413, 1.15, 0.567], [0.576, 7.511, 7.14], [9.33, 3.083, 8.069], [3.096, 7.278, 6.763], [8.124, 5.279, 6.488], [7.376, 9.615, 1.78], [1.417, 8.806, 9.266], [5.945, 5.88, 0.382], [3.606, 6.084, 9.201], [4.697, 8.698, 8.826], [5.591, 3.832, 2.318], [8.088, 3.76, 2.208], [7.156, 9.593, 4.681], [9.516, 8.185, 9.902], [7.101, 9.031, 9.984], [0.522, 7.003, 4.686], [2.48, 0.652, 10.246], [6.357, 6.38, 8.829], [1.729, 1.933, 4.536], [2.291, 8.608, 0.84], [6.82, 9.941, 7.344], [0.263, 1.586, 0.785], [6.773, 1.132, 3.156], [10.382, 9.834, 0.883], [1.994, 4.666, 4.153], [10.019, 1.945, 2.984], [8.966, 8.177, 6.775], [7.129, 0.703, 9.131], [2.404, 3.132, 10.436], [8.316, 6.145, 1.087], [2.267, 4.887, 6.745], [4.853, 10.364, 3.311], [3.339, 5.182, 1.15], [2.229, 0.434, 2.03], [4.101, 2.497, 7.192], [6.179, 7.451, 6.122], [1.242, 9.461, 3.332], [6.858, 2.792, 7.34], [4.445, 5.613, 4.281], [10.731, 4.433, 2.061], [3.242, 7.864, 3.707], [7.576, 3.368, 10.331], [0.338, 10.495, 6.765], [4.563, 0.298, 9.005], [5.927, 1.053, 5.891], [8.503, 5.51, 9.246], [9.832, 0.019, 8.981], [2.121, 3.071, 2.107]], "Zr": [[10.603, 9.134, 7.991], [1.762, 6.219, 8.157], [9.928, 6.442, 6.147], [2.595, 6.537, 4.923], [0.479, 8.012, 0.258], [9.3, 5.854, 2.835], [3.277, 9.667, 10.093], [2.434, 2.963, 6.089], [4.835, 7.019, 7.735], [6.297, 5.648, 5.142]]}}, "structure_relaxed_by_dft": {"cubic_cell_side_angstrom": 10.808, "positions_angstrom": {"Al": [[4.418, 5.165, 10.516], [5.447, 2.838, 6.057], [7.153, 0.927, 7.229], [9.843, 4.456, 8.947], [6.039, 0.157, 4.418], [6.802, 5.084, 1.682], [5.836, 10.666, 1.743], [6.828, 2.834, 3.122], [7.346, 8.735, 6.2], [10.735, 8.307, 3.616], [8.144, 9.152, 3.292], [6.891, 1.79, 10.506], [2.032, 1.695, 0.794], [5.978, 10.003, 8.9]], "Hf": [[0.413, 3.259, 3.838], [1.432, 4.537, 0.645], [8.706, 10.154, 10.57], [7.618, 7.018, 10.211], [3.155, 9.43, 2.534], [0.226, 0.217, 2.476], [8.702, 3.312, 6.045], [6.805, 4.352, 8.607], [3.52, 2.049, 9.023], [10.55, 1.39, 7.495], [3.702, 4.025, 3.063], [9.47, 2.805, 0.979]], "O": [[4.533, 9.654, 0.87], [5.622, 1.252, 0.691], [10.687, 7.257, 2.081], [10.712, 5.271, 7.686], [8.94, 7.576, 3.973], [1.038, 6.144, 10.222], [9.711, 9.849, 3.504], [6.896, 3.446, 4.819], [9.676, 4.697, 4.575], [8.712, 1.225, 6.41], [10.722, 2.859, 5.894], [10.538, 3.835, 10.391], [4.2, 2.966, 4.71], [7.131, 5.863, 3.288], [5.425, 4.83, 6.812], [4.982, 3.702, 9.557], [1.685, 2.049, 7.84], [8.376, 1.163, 0.564], [0.552, 7.493, 7.116], [9.288, 3.073, 8.059], [3.07, 7.275, 6.746], [8.095, 5.242, 6.518], [7.388, 9.599, 1.761], [1.408, 8.779, 9.236], [5.935, 5.867, 0.357], [3.605, 6.048, 9.166], [4.694, 8.668, 8.805], [5.585, 3.823, 2.294], [8.072, 3.761, 2.204], [7.139, 9.575, 4.667], [9.491, 8.184, 9.877], [7.079, 9.019, 9.961], [0.514, 6.96, 4.671], [2.468, 0.65, 10.212], [6.354, 6.37, 8.778], [1.68, 1.879, 4.499], [2.294, 8.575, 0.834], [6.804, 9.919, 7.324], [0.266, 1.588, 0.817], [6.751, 1.121, 3.133], [10.368, 9.823, 0.904], [1.984, 4.629, 4.144], [9.955, 1.953, 2.989], [8.92, 8.153, 6.771], [7.095, 0.723, 9.098], [2.41, 3.127, 10.411], [8.303, 6.145, 1.08], [2.275, 4.873, 6.719], [4.844, 10.325, 3.302], [3.341, 5.163, 1.144], [2.245, 0.419, 2.014], [4.074, 2.484, 7.165], [6.161, 7.423, 6.097], [1.259, 9.434, 3.357], [6.846, 2.784, 7.311], [4.43, 5.581, 4.266], [10.702, 4.429, 2.059], [3.231, 7.801, 3.668], [7.571, 3.382, 10.308], [0.322, 10.47, 6.743], [4.544, 0.293, 8.964], [5.91, 1.062, 5.872], [8.51, 5.515, 9.23], [9.805, 0.042, 8.974], [2.114, 3.056, 2.106]], "Zr": [[10.55, 9.111, 7.978], [1.748, 6.204, 8.138], [9.882, 6.428, 6.138], [2.582, 6.499, 4.914], [0.477, 8.001, 0.263], [9.273, 5.845, 2.828], [3.271, 9.633, 10.058], [2.412, 2.936, 6.054], [4.811, 7.002, 7.707], [6.278, 5.626, 5.11]]}}, "run_times": ["melt and quench on the learned potential PET-MAD-S 1.6 (with VASP's single points, to correct its pressure), 6 runs (98 to 101 atoms): 4,342 to 7,848 s each on 4 vCPUs (AMD EPYC, Intel Xeon).", "r²SCAN+rVV10 relaxation in VASP, 6 runs (98 to 101 atoms): 207 to 671 s each on 16 vCPUs (AMD EPYC, Intel Xeon).", "r²SCAN response to a field in VASP, 4 runs (98 to 101 atoms): 1,337 to 1,699 s each on 16 vCPUs (AMD EPYC, Intel Xeon).", "r²SCAN+rVV10 force constants in VASP, 4 runs (98 to 101 atoms): 608 to 865 s each on 16 vCPUs (AMD EPYC, Intel Xeon).", "r²SCAN+rVV10 elastic constants in VASP, 6 runs (98 to 101 atoms): 956 to 2,404 s each on 16 vCPUs (AMD EPYC).", "HSE06 levels in VASP, 4 runs (98 to 101 atoms): 151 to 313 s each on 16 vCPUs (AMD EPYC, Intel Xeon).", "r²SCAN optical spectrum in VASP, 4 runs (98 to 101 atoms): 554 to 1,059 s each on 16 vCPUs (AMD EPYC, Intel Xeon)."]}